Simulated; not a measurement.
{"formula": "FeCr2S4", "space_group": "Fd-3m", "property": "the elastic constants, and the bulk, shear and Young's moduli, in a hybrid", "method": {"name": "small strains in a hybrid, starting from the crystal as relaxed in PBE0", "program": "dft", "run_in": "PBE0", "as_run": ["The DFT code strained the relaxed crystal in PBE0. Its stresses aren't corrected for its coarse k-mesh, since we make no such correction for a magnetic insulator."], "in_general": "The crystal is strained slightly along each independent direction, in the hybrid that relaxed it and its own magnetic order. Each cell's atoms are relaxed on a coarse k-mesh, and r²SCAN's change of stress on a fine one corrects for that, except in a magnetic or correlated insulator, or where a strain nearly closes r²SCAN's gap. The moduli are Hill's means at 0 K. The DFT code relaxes the crystal and each strained cell's atoms, and gives the stresses. Our own scripts combine them and fit the constants."}, "notes": ["The DFT code strained the relaxed crystal in PBE0. Its stresses aren't corrected for its coarse k-mesh, since we make no such correction for a magnetic insulator."], "values": {"bulk_modulus_in_GPa": 92, "shear_modulus_in_GPa": 41, "Young's_modulus_in_GPa": 106}, "structure": {"origin_choice": 2, "cell": {"a": 10.04}, "sites": [["Fe", "8a", 0.125, 0.125, 0.125], ["Cr", "16d", 0.5, 0.5, 0.5], ["S", "32e", 0.2607, 0.2607, 0.2607]], "relaxed_in": "PBE0", "starting_structure": "a measured one from the Crystallography Open Database"}, "notes_on_the_results": {"notes": ["Elastic constants in GPa (atoms relaxed under strains of about 1%, averaged over magnetic domains): C₁₁ = 132, C₁₂ = 71.7, C₄₄ = 49.6.", "A polycrystal, by Hill's mean: bulk modulus 91.8 GPa, shear modulus 40.6 GPa, Young's modulus 106 GPa, Poisson's ratio 0.31."]}, "run_times": {"this_calculation": ["PBE0 relaxation in a fixed cell for the elastic constants, 5 runs (14 atoms, 3×3×3 k-mesh, spin-polarised): from 1.9 min (1 step) to 22 min (5 steps) on 16 vCPUs, summing to 57 min."]}}